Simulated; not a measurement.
{"formula": "SrAuScTe3", "space_group": "Pnma", "property": "electric field gradients and quadrupole couplings", "method": {"name": "r²SCAN+rVV10", "program": "dft", "known_error": "These runs use's own PAW data, which differ from the ground state's."}, "notes": ["The gradients are for atoms at rest. Vzz is the tensor's principal value of largest size. A coupling is the size of eQVzz/h, for the isotope's tabulated quadrupole moment Q (Stone, IAEA, INDC(NDS)-0833, 2021). A site's number counts its element's sites in the structure's order.", "Spin–orbit coupling is left out, which can move the gradients at and beside Au and Te. In our tests it moved some heavy elements' by next to nothing, and Bi's in Bi₂Se₃ by over half.", "The remaining notes are on the crystal's structure and ground state.", "Without spin–orbit coupling, a narrow gap in r²SCAN+rVV10 of a compound of Sb, Te, Hg or Tl can be too wide as well as too narrow.", "With spin–orbit coupling a gap in r²SCAN+rVV10 is usually too narrow, so it needn't be nearer the real one than the gap without."], "caution": "Some of these results are doubtful; see the notes after them.", "structure": {"cell": {"a": 14.193, "b": 4.269, "c": 11.351}, "sites": [["Sr", "4c", 0.2176, 0.25, 0.0547], ["Au", "4c", 0.4925, 0.25, 0.5879], ["Sc", "4c", 0.0105, 0.25, 0.3293], ["Te", "4c", 0.1039, 0.25, 0.5621], ["Te", "4c", 0.3556, 0.25, 0.762], ["Te", "4c", 0.3805, 0.25, 0.3663]], "relaxed_in": "r²SCAN+rVV10", "starting_structure": "a calculated one from the Open Quantum Materials Database"}, "values": {"sites": {"Sr": {"Vzz_1e21_V_per_m2": 2.53, "asymmetry": 0.66, "isotope": "87Sr", "quadrupole_coupling_size_MHz": 18.7, "highest_NQR_line_MHz": 3.0}, "Au": {"Vzz_1e21_V_per_m2": 5.0, "asymmetry": 0.12, "Vzz_axis": "towards a neighbouring Te", "isotope": "197Au", "quadrupole_coupling_size_MHz": 66.1, "highest_NQR_line_MHz": 33.1}, "Sc": {"Vzz_1e21_V_per_m2": -1.36, "asymmetry": 0.31, "isotope": "45Sc", "quadrupole_coupling_size_MHz": 7.23, "highest_NQR_line_MHz": 1.53}, "Te1": {"Vzz_1e21_V_per_m2": -3.04, "asymmetry": 0.96}, "Te2": {"Vzz_1e21_V_per_m2": 25.6, "asymmetry": 0.26}, "Te3": {"Vzz_1e21_V_per_m2": 31.1, "asymmetry": 0.69}}}, "ground_state": {"method": "r²SCAN+rVV10", "program": "dft", "energy_above_hull_meV_per_atom": 21, "magnetic_order": "none"}, "notes_on_the_results": {"notes": ["Among the atoms of Au, Vzz lies along 2 different directions.", "By Löwdin's projections in the DFT code, Au's d orbitals hold 9.76 electrons, and dxy + dx²−y² − (dxz + dyz)/2 − dz² is 0.00, with z along the axis of Vzz. These counts move charge from anions to cations, so they compare only between sites with like neighbours, and to about 0.03 electron. A positive imbalance makes Vzz more positive, but uneven p orbitals, which aren't counted, often outweigh it.", "The gradient at Au is less sure than the known error says. Those of linear gold(I) were 11 to 38% too small, and those of square-planar gold(III) up to 1.9 mm/s off, most of all where the measured one is near zero.", "Where the asymmetry is near 1, Vzz's sign and axis say little.", "The remaining notes are on the crystal's structure and ground state.", "The ground state's band edges weren't searched for again with spin–orbit coupling, so its gap with that may be too wide."]}, "run_times": {"this_property": ["r²SCAN+rVV10 single point with electric field gradients (24 atoms, 56 k-points): 40 s on 4 vCPUs (Intel Xeon).", "r²SCAN+rVV10 single point (24 atoms, 56 k-points): 35 s on 16 vCPUs (AMD EPYC).", "Together these used 12 vCPU-minutes."]}}